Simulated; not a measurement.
{"formula": "Eu2GeS4", "space_group": "P2_1", "property": "electronic permittivity and Born charges", "method": {"name": "HSE06 perturbation theory, with the ions held, on the structure from r²SCAN, in its magnetic order", "program": "dft", "known_error": "In our tests of HSE06 on 15 magnetic insulators, beside four in which it gave no value or didn't finish, the electronic permittivity was typically 6% from the measured one, and no crystal's mean error was much over 10%, except in two compounds of Eu, whose values were 20 and 51% too high."}, "notes": ["The indices and the reflectance, at normal incidence, hold well below the gap and above the vibrations, and the polarisability is by Clausius and Mossotti's relation. A single permittivity is a mean over directions, and the single index and the reflectance follow from the mean electronic permittivity. The principal indices are listed lowest first, and the birefringence is their spread.", "Tensors have x along a and y in the plane of a and b, and a Born tensor is that of the atom at its site's listed position, with a row for each direction of the field. An element's sites are numbered in the structure's order.", "The structure's stability wasn't tested in HSE06.", "The remaining notes are on the crystal's structure and ground state.", "r²SCAN can make the volume of a compound of divalent Eu 5% too small.", "r²SCAN puts europium's filled 4f states too high, so the real gap may be much wider than r²SCAN's.", "r²SCAN can choose the wrong magnetic order, or give one to a crystal that really has none."], "caution": "Some of these results are doubtful; see the notes after them.", "values": {"electronic_permittivity": 5.13, "refractive_index": 2.26, "principal_refractive_indices": [2.242, 2.266, 2.284], "birefringence": 0.042, "reflectance_below_the_gap": 0.15, "electronic_polarisability_Å3_per_formula_unit": 23.8, "electronic_permittivity_tensor": [[5.17, 0, -0.04], [0, 5.03, 0], [-0.04, 0, 5.18]], "born_charges_e": [{"site": "Eu1", "mean": 2.38, "tensor": [[2.66, -0.02, -0.31], [0, 2.37, 0.03], [-0.06, 0.12, 2.1]]}, {"site": "Eu2", "mean": 2.74, "tensor": [[2.49, 0.06, 0.16], [-0.05, 2.52, -0.1], [-0.07, -0.12, 3.22]]}, {"site": "Ge", "mean": 2.62, "tensor": [[2.78, 0.15, 0], [0.1, 2.47, 0.15], [0, 0.04, 2.63]]}, {"site": "S1", "mean": -1.89, "tensor": [[-1.86, 0.07, -0.04], [0.02, -2.09, -0.02], [0.05, -0.02, -1.71]]}, {"site": "S2", "mean": -1.86, "tensor": [[-1.71, -0.01, -0.02], [-0.04, -2.18, -0.05], [-0.08, 0.06, -1.7]]}, {"site": "S3", "mean": -1.97, "tensor": [[-1.81, 0.18, -0.4], [0.15, -1.57, -0.18], [-0.5, -0.14, -2.53]]}, {"site": "S4", "mean": -2.03, "tensor": [[-2.55, 0.15, 0.59], [0.15, -1.52, 0.15], [0.66, 0.2, -2.02]]}]}, "structure": {"cell": {"a": 6.646, "b": 6.793, "c": 8.025, "beta": 107.98}, "sites": [["Eu", "2a", 0.2161, 0, 0.0519], ["Eu", "2a", 0.2605, 0.9899, 0.5655], ["Ge", "2a", 0.2344, 0.53, 0.8035], ["S", "2a", 0.011, 0.2647, 0.264], ["S", "2a", 0.0302, 0.2644, 0.7487], ["S", "2a", 0.4155, 0.5763, 0.0826], ["S", "2a", 0.4298, 0.5639, 0.6256]], "relaxed_in": "r²SCAN", "starting_structure": "a calculated one from the Materials Project"}, "ground_state": {"method": "r²SCAN", "program": "dft", "energy_above_hull_meV_per_atom": 0, "magnetic_order": "ferromagnetic"}, "notes_on_the_results": {"notes": ["Where the gap without exact exchange is narrow or closed, as it is here, HSE06's electronic permittivity can be far off."]}, "run_times": {"this_property": ["HSE06 single point (14 atoms, 24 k-points, spin-polarised): 82 s on 16 vCPUs (AMD EPYC).", "HSE06 DFPT permittivity and Born charges with their ground state (14 atoms, 24 k-points, further k-points of its own for the field's response, spin-polarised): 11 min on 32 vCPUs (Intel Xeon).", "Together these used 6.3 vCPU-hours."]}}